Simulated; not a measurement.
{"film": "amorphous In–Ga oxide (In:Ga = 1:2)", "defect": "one added H", "method": "Plane-wave PAW DFT in VASP 6.6.1, with the potentials In_d, Ga_d_GW, Zn, O and H, at 450 eV, in a periodic amorphous cell of about 72 metal atoms, made self-consistent at the one k-point (¼, ¼, ¼). Each run begins with a rough one in PBEsol, which in a charged cell gives a BRMIX warning, as it starts from neutral atoms. Every run is a single point at a structure that r²SCAN relaxed in our DFT code, in a cell that a learned potential had quenched. A defect's structure is a minimum from a search about one site. It needn't be the lowest there, nor its charge the stable one. The cell has one defect for about 100 O, and a uniform background cancels any charge. Its O are matched to the perfect film's by the least movement, which also names any vacant site, and a distance from the defect is from the nearest of that site and its H. The O K edge is the absorption of X-rays by one O's 1s electron, in the dipole approximation, as the mean of three polarisations. The cell is made self-consistent, without spin, with a whole 1s electron or half of one taken from that O and from the cell, in the meta-GGA r²SCAN or LAK. With that density held, the empty levels are found at four special k-points. A line's energy is its level, plus the cost in total energy of the whole hole in the same functional, plus one constant for each method, which puts crystalline ZnO's highest peak at 537.6 eV, the median of seven published spectra, which span 1.1 eV. Lines are Gaussians, 1 eV wide at half height, and there are no vibrations or excitations of a second electron. Everything is for 528 to 548 eV. The edge is where the cross-section first reaches 0.25 Mb, the mean energy is weighted by it, and a peak is a maximum that stands out by 3% of the highest. An initial-state shift is the depth of r²SCAN's 1s level with no hole, less the mean in the perfect cell. For that, the levels of the half of the atoms that lie furthest from the defect are aligned with the perfect cell's. The O is the hydroxyl's, or at a vacancy the one within 4 Å whose level the vacancy changes most, up or down. It's compared with the O at the same site of the perfect film. A film's spectrum would be the mean over all its O. The initial-state shifts aren't corrected for the charged defect's periodic images or background. In, Ga and Zn count as bonded to O within 2.65, 2.35 and 2.5 Å, and to H within 2.45, 2.2 and 2.25, and H to O within 1.3.", "film's_making": "The film is modelled by 8 cubic, periodic and stoichiometric cells of 180 atoms, with no surface and no hydrogen of their own. A learned potential cooled each from a melt, at 10 K/ps from 1,900 to 700 K, at no pressure. r²SCAN relaxed the cells to zero pressure, though a cube keeps a shear stress of about 1 GPa, and aged them: it put a vacancy (neutral, and +2) or a proton at each O, or a hydride beside each metal atom, relaxed, undid that and relaxed again, and kept any form that was over 0.04 eV lower with no O–O or metal–metal bond. A wider search can still find lower ones. A sputtered or ALD film isn't made so, and its structure may differ.", "known_errors": "At three sites in r²SCAN with a whole hole, a 3×3×3 mesh in place of the four k-points changed the cross-section by 1% on average, and moved the edge and peaks by at most 0.1 eV, though a faint peak can come or go. No larger cell was tried, and no second code has repeated a spectrum.", "lab_check": "Six measured peaks of crystalline β-Ga₂O₃, In₂O₃ and Mg(OH)₂ were compared with our nearest ones. On the scale that we had fixed beforehand, from the highest peaks of ZnO and MgO, r²SCAN's with a whole hole were 1.0 eV off on average, or 30% of the peaks' spacing, which misses our bar of 15%. That matched different peaks of MgO, so after seeing the spectra we set the scale here on ZnO alone. On it the miss is 0.5 eV (15%) with a whole hole in either functional, which is no fresh test. Half a hole does as well on the oxides, but gives no separate first peak in the hydroxide. The heights weren't checked, and we found no measured spectrum of a film like these or of a defect.", "series": "O K edges: added H atoms in amorphous In–Ga oxide (In:Ga = 1:2)", "cell": {"name": "cell 2, site 166", "atoms_with_no_defect": "In24 Ga48 O108", "side_Å": 13.1, "film's_density_g/cm³": 5.82}, "charge": "+1", "hydrogen_is": "a hydroxyl", "atoms_within_4_Å_of_the_defect_or_described_below,_by_their_numbers_in_this_cell,_xyz_in_Å": "H 180: 0.00 0.00 0.00; O 113: 0.78 0.55 0.14; Ga 48: 0.34 2.10 1.27; Ga 55: 1.30 1.51 -1.53; O 76: 0.49 -1.42 2.04; O 152: 0.05 -1.93 -1.68; Ga 24: 2.15 -1.09 1.29; O 95: -0.56 1.61 -2.24; O 123: -2.79 0.04 0.59; O 88: -1.48 2.14 1.52; O 165: 2.72 -1.29 -0.48; O 166: 0.40 3.04 -0.48; O 143: 1.07 1.19 2.81; O 119: 1.82 0.08 -2.71; O 115: -1.56 -2.89 0.37; Ga 27: -2.88 -1.69 -0.06; Ga 44: 0.08 -3.46 -0.62; Ga 68: 1.99 -1.76 -2.34; Ga 64: 0.36 -0.33 3.53; Ga 47: -2.66 0.75 2.34; O 107: 3.08 1.77 -0.70; Ga 70: -1.36 -2.06 -2.85; Ga 40: -0.49 -3.17 2.05; O 121: -1.45 -0.03 3.62; O 80: 0.93 -3.75 0.94", "O": "atom 113", "is": "a hydroxyl's O", "neighbours_(and_how_many_O_each_metal_has)": "Ga at 1.97 Å (5 O), Ga at 1.99 Å (6 O); H at 0.970 Å", "from_the_defect_Å": 0.97, "in_the_perfect_film": "Ga at 1.86 Å (5 O), Ga at 1.89 Å (6 O), Ga at 1.94 Å (5 O)", "moved_from_there_Å": 0.26, "initial-state_shift_in_r²SCAN_eV": 0.85, "of_which_the_change_from_the_perfect_film_eV": 1.49, "absorption_in_the_perfect_film": {"cross-section_in_Mb_at_every_0.5_eV_from_528_eV": {"r²SCAN, whole hole": "0.00 0.00 0.00 0.00 0.00 0.01 0.02 0.05 0.11 0.19 0.32 0.62 1.09 1.17 0.86 0.61 0.58 0.60 0.58 0.65 0.79 0.89 1.05 1.12 1.05 1.01 0.92 0.71 0.51 0.39 0.32 0.27 0.28 0.31 0.30 0.29 0.27 0.26 0.25 0.26 0.29", "r²SCAN, half a hole": "0.00 0.00 0.00 0.00 0.01 0.02 0.05 0.08 0.12 0.16 0.24 0.49 0.88 1.08 0.88 0.69 0.66 0.60 0.58 0.65 0.76 0.94 1.14 1.22 1.20 1.26 1.32 1.15 0.85 0.60 0.44 0.39 0.41 0.40 0.38 0.35 0.33 0.30 0.30 0.31 0.33", "LAK, whole hole": "0.00 0.00 0.00 0.00 0.00 0.01 0.02 0.06 0.11 0.19 0.31 0.60 1.06 1.15 0.88 0.64 0.61 0.60 0.55 0.62 0.75 0.82 0.96 1.03 0.99 0.98 0.90 0.69 0.50 0.38 0.31 0.27 0.28 0.31 0.31 0.29 0.27 0.26 0.26 0.27 0.30"}, "peaks_in_eV_(and_Mb)": {"r²SCAN, whole hole": "534.3 (1.21), 539.4 (1.13), 544.7 (0.31)", "r²SCAN, half a hole": "534.5 (1.08), 540.9 (1.32)", "LAK, whole hole": "534.3 (1.18), 539.4 (1.03), 544.7 (0.31)"}, "edge_eV": {"r²SCAN, whole hole": 532.78, "r²SCAN, half a hole": 533.05, "LAK, whole hole": 532.8}, "mean_energy_eV": {"r²SCAN, whole hole": 538.87, "r²SCAN, half a hole": 539.38, "LAK, whole hole": 538.88}}, "absorption_with_the_defect": {"cross-section_in_Mb_at_every_0.5_eV_from_528_eV": {"r²SCAN, whole hole": "0.00 0.00 0.00 0.00 0.00 0.00 0.00 0.00 0.00 0.00 0.02 0.06 0.17 0.43 0.76 1.23 1.85 1.85 1.23 0.78 0.63 0.58 0.65 0.74 0.80 0.85 0.91 0.81 0.70 0.69 0.63 0.49 0.39 0.35 0.34 0.36 0.41 0.41 0.38 0.38 0.39", "r²SCAN, half a hole": "0.00 0.00 0.00 0.00 0.00 0.00 0.00 0.00 0.00 0.01 0.03 0.06 0.11 0.18 0.30 0.58 0.99 1.37 1.42 1.18 0.89 0.76 0.82 0.96 1.02 1.06 1.13 1.07 0.99 0.93 0.85 0.71 0.58 0.47 0.40 0.45 0.51 0.49 0.45 0.47 0.47", "LAK, whole hole": "0.00 0.00 0.00 0.00 0.00 0.00 0.00 0.00 0.00 0.01 0.03 0.08 0.25 0.59 0.91 1.22 1.66 1.65 1.16 0.76 0.61 0.57 0.61 0.68 0.74 0.78 0.85 0.80 0.69 0.68 0.64 0.51 0.41 0.36 0.34 0.36 0.40 0.40 0.37 0.37 0.38"}, "peaks_in_eV_(and_Mb)": {"r²SCAN, whole hole": "536.2 (1.97), 541.0 (0.91)", "r²SCAN, half a hole": "536.8 (1.44), 540.9 (1.13), 546.1 (0.51)", "LAK, whole hole": "536.2 (1.74), 541.1 (0.86)"}, "edge_eV": {"r²SCAN, whole hole": 534.18, "r²SCAN, half a hole": 534.84, "LAK, whole hole": 534.0}, "mean_energy_eV": {"r²SCAN, whole hole": 539.62, "r²SCAN, half a hole": 540.45, "LAK, whole hole": 539.58}}, "change_from_the_perfect_film_eV": {"edge": {"r²SCAN, whole hole": 1.41, "r²SCAN, half a hole": 1.79, "LAK, whole hole": 1.2}, "mean energy": {"r²SCAN, whole hole": 0.75, "r²SCAN, half a hole": 1.07, "LAK, whole hole": 0.71}}, "run_times": ["r²SCAN ground state, with core levels and field gradients, in VASP, 2 runs (180 to 181 atoms): 780 to 828 s each on 16 vCPUs (AMD EPYC).", "r²SCAN single point with a core hole, and its absorption at that density, in VASP, 2 runs (180 to 181 atoms): 2,502 to 2,516 s each on 16 vCPUs (Intel Xeon).", "r²SCAN single point with half a core hole, and its absorption at that density, in VASP, 2 runs (180 to 181 atoms): 3,326 to 4,267 s each on 16 vCPUs (AMD EPYC).", "LAK single point with a core hole, and its absorption at that density, in VASP, 2 runs (180 to 181 atoms): 2,490 to 2,624 s each on 16 vCPUs (Intel Xeon).", "LAK ground state, with core levels and field gradients, in VASP, 2 runs (180 to 181 atoms): 977 to 1,042 s each on 16 vCPUs (AMD EPYC)."]}